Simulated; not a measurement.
{"material": "amorphous SiO₂/largely crystalline HfO₂ with an oxide layer of 75% Al and 25% Li", "family": "dipole layers between amorphous silica and largely crystalline hafnia", "design": {"dopant": "Al", "codopant": "Li", "share": 25}, "added_cations_1e14_per_cm2": {"Al": 5.44, "Li": 1.81}, "method": "Learned potentials made this structure. NEP89 quenched the two films, and PET-MAD relaxed them, and then, with every mass set to 25 u, melted the middle of the stack at 5000 K, held it at 3200 K for 4.5 ps, cooled it to 1400 K in 9 ps and then to 100 K, and relaxed it. r²SCAN at 500 eV (PAW, Γ point, dipole correction) then relaxed it for up to 12 steps, towards 0.12 eV/Å. Atoms tagged 0 stayed where the potentials put them, and those tagged 2 moved as one body. The undoped stacks' and crystalline oxides' values were calculated beforehand in the DFT code, with the same PAW files. A threshold shift is the vacuum step of a blank, which is the same stack with a layer of HfO₂, less this stack's.", "check_against_measurements": "This method missed its check: for six elements, differences between mean shifts were 0.32 V off, where 0.25 was allowed and predicting no change gives 0.44. That supports a large change's direction, and not its size. The other quantities are unchecked. Measured with Al alone, in other stacks: +40 mV for each 10¹⁴/cm² (Suarez-Segovia et al., IEEE Electron Device Letters), and +0.12 V for 0.56 nm of its oxide (Zheng et al., IEEE Transactions on Electron Devices, 2022). No measured shift was compared for Li.", "limits": "There is no silicon channel, gate metal or fixed charge, and the layer was put at the interface by hand. The potentials have no explicit long-range electrostatics. PET-MAD's energies favour large dipoles more than r²SCAN's do, so it probably exaggerates differences between layers. The slab's free faces can set its gap. The melt's height is fixed by an assumed volume for each oxide, which the added thickness mostly repeats.", "note": "This is one small glass. Its step scatters from glass to glass by 0.6 to 1.2 V, depending on the layer, so only the mean of many is a prediction. A state's shares are as the DFT code divides it among the atoms, and another division would give other shares.", "zero_of_the_shifts": "The blank only adds HfO₂ to HfO₂, which should shift nothing, yet its vacuum step lies 0.26 ± 0.05 V from that of the stack with no layer, for an unknown cause. So the zero of these shifts is unsure by about that much, and those from the blank were mostly more negative than the measured ones.", "threshold_shift_of_all_cells_V": {"mean": -0.305, "standard_error": 0.081, "cells": 128, "mean_from_the_stack_with_no_layer": -0.041}, "r2SCAN": {"vacuum_step_hafnia_less_silica_eV": -0.727, "slab_gap_eV": 4.414, "highest_filled_state_shares": {"O": 0.95, "Si": 0.0, "Hf": 0.04, "Al": 0.0, "Li": 0.0}, "lowest_empty_state_shares": {"O": 0.58, "Si": 0.09, "Hf": 0.24, "Al": 0.07, "Li": 0.02}, "threshold_shift_V": -0.833, "largest_force_left_eV_per_angstrom": 0.111, "dopants": {"Al": {"effective_coordination_number": 4.21, "oxygen_bond_angstrom": 1.794, "share_of_its_oxygens_on_Si": 0.61, "share_of_its_oxygens_on_Hf": 0.39}, "Li": {"effective_coordination_number": 3.24, "oxygen_bond_angstrom": 1.91, "share_of_its_oxygens_on_Si": 0.29, "share_of_its_oxygens_on_Hf": 0.71}}, "Si_O_Si_bridges": 42, "oxygens_on_one_Si": 12, "O_O_bonds": 0}, "structure_from_the_learned_potentials": {"cell_angstrom": [10.5, 10.5, 28.0], "elements": "O O Si O O O O Si Si O O Si O O O Si O O Si Si Si O O Si O O O Si O O Si Si O O O O O Si Si O O O Si Si O O Si O O Si O O O O O O O O O Si O Si Si O O O O Si Si O O Si O Hf O Hf O Hf Hf O O Hf Hf O O O O Hf O O O O O O O Hf O Hf O Hf O Hf O O Hf O O Hf O O O Hf O Hf O O O O O Hf O O O Hf O O O O Hf Hf O Hf Hf Hf O O O Hf O O O O O Hf O Al Li Al O Al O Al O O O O Al Li O Al O O", "tags": "011101000101001110010010000011001100010010101110111010100001101011110111112211121121222211222112111112122111222222221111121112121221121222211222111111111111111111", "positions_angstrom": [[2.293, 9.936, 7.12], [7.726, 0.644, 10.185], [5.886, 7.577, 11.821], [3.008, 5.131, 10.925], [10.026, 10.475, 7.325], [9.974, 7.144, 18.594], [7.614, 9.796, 6.016], [3.198, 8.731, 6.526], [0.568, 2.601, 8.593], [4.74, 2.063, 12.418], [9.346, 1.275, 5.228], [3.915, 1.489, 11.122], [1.461, 1.271, 8.601], [9.196, 4.045, 5.36], [6.393, 4.066, 11.768], [7.222, 6.822, 9.273], [7.135, 6.529, 12.331], [6.15, 9.936, 8.172], [1.002, 10.329, 8.019], [7.592, 5.102, 11.569], [3.392, 6.002, 7.402], [3.493, 7.612, 7.678], [9.152, 3.316, 14.574], [0.441, 7.893, 5.725], [5.853, 1.203, 6.21], [0.282, 7.858, 7.367], [1.754, 5.787, 7.468], [6.083, 5.442, 6.667], [8.52, 7.84, 9.136], [4.956, 0.439, 10.398], [0.398, 6.431, 8.177], [9.341, 2.633, 6.149], [7.795, 5.475, 10.033], [3.703, 2.739, 10.112], [2.081, 8.043, 5.453], [0.166, 2.857, 7.051], [4.703, 9.292, 6.044], [3.012, 4.114, 9.651], [6.062, 10.117, 6.555], [10.09, 9.16, 5.144], [4.291, 4.571, 13.236], [6.029, 2.026, 8.671], [3.408, 5.696, 12.394], [9.2, 10.286, 5.92], [0.428, 9.395, 9.378], [1.465, 3.794, 9.231], [1.039, 1.112, 12.452], [9.614, 5.577, 7.582], [10.247, 0.646, 11.5], [5.409, 3.435, 12.901], [9.746, 2.339, 9.515], [6.267, 6.156, 8.11], [4.456, 6.93, 12.185], [4.55, 5.86, 6.2], [2.482, 0.922, 11.64], [10.116, 6.56, 5.213], [7.469, 5.895, 5.894], [5.995, 3.833, 6.671], [8.076, 2.392, 7.128], [6.255, 0.582, 9.397], [6.073, 8.979, 12.548], [9.087, 5.544, 6.005], [9.053, 1.504, 10.744], [3.85, 4.76, 8.371], [8.252, 8.144, 13.926], [9.638, 8.027, 11.538], [6.138, 7.594, 10.227], [9.975, 8.165, 9.962], [6.465, 2.39, 7.153], [9.065, 5.101, 12.36], [0.371, 6.772, 9.72], [9.046, 7.712, 15.326], [6.418, 4.595, 19.196], [8.228, 0.734, 18.882], [4.686, 0.528, 20.846], [8.178, 1.79, 22.425], [2.84, 7.103, 18.892], [1.021, 5.932, 18.673], [3.053, 3.332, 17.405], [6.424, 2.941, 22.854], [4.686, 2.166, 17.157], [6.362, 8.676, 17.412], [9.924, 4.376, 21.323], [1.266, 2.401, 17.145], [4.685, 5.778, 20.841], [9.931, 0.5, 22.8], [1.174, 0.534, 20.842], [4.68, 7.038, 22.423], [9.85, 1.072, 15.92], [0.388, 4.924, 16.814], [9.933, 8.191, 22.852], [8.181, 8.506, 21.039], [4.682, 8.505, 21.034], [6.607, 7.077, 18.73], [7.851, 0.617, 14.06], [4.678, 1.79, 22.426], [6.499, 1.873, 18.936], [4.745, 6.038, 18.664], [8.146, 7.218, 16.571], [6.404, 3.328, 17.558], [1.807, 7.283, 16.454], [1.175, 1.791, 22.424], [6.757, 9.489, 15.539], [1.175, 3.258, 21.033], [1.177, 7.041, 22.419], [2.845, 9.852, 19.175], [1.559, 10.111, 16.919], [9.827, 3.061, 16.724], [6.434, 0.5, 22.797], [4.678, 3.252, 21.031], [2.927, 5.748, 22.785], [9.93, 9.628, 21.326], [8.173, 5.784, 20.842], [2.926, 4.371, 21.32], [8.175, 3.257, 21.035], [1.169, 5.781, 20.839], [6.34, 9.823, 19.196], [2.891, 4.599, 18.982], [8.148, 9.895, 17.455], [1.421, 5.829, 15.252], [9.681, 2.023, 18.486], [2.928, 8.188, 22.851], [2.918, 1.848, 18.963], [4.654, 0.754, 18.733], [9.962, 4.688, 19.261], [6.428, 5.749, 22.798], [7.582, 1.938, 16.354], [6.428, 8.19, 22.856], [3.0, 8.596, 17.534], [6.433, 9.624, 21.328], [8.186, 0.533, 20.844], [1.165, 0.823, 18.628], [8.331, 5.907, 18.595], [6.426, 4.375, 21.325], [8.182, 4.348, 17.24], [9.925, 2.942, 22.852], [2.928, 0.499, 22.793], [8.179, 7.038, 22.427], [2.927, 2.94, 22.85], [4.687, 7.426, 17.127], [10.033, 10.068, 19.231], [1.18, 8.508, 21.029], [9.924, 5.75, 22.795], [2.931, 9.624, 21.326], [4.915, 4.688, 17.139], [0.566, 10.404, 15.442], [9.735, 8.816, 17.838], [9.716, 3.434, 12.896], [8.575, 2.586, 11.866], [7.075, 9.512, 13.828], [2.736, 4.42, 15.696], [9.099, 6.972, 12.814], [1.105, 0.243, 13.826], [2.188, 6.07, 13.363], [9.989, 6.612, 14.477], [0.781, 2.71, 12.74], [8.239, 0.185, 15.869], [4.5, 4.777, 15.227], [6.225, 3.232, 14.275], [7.676, 2.319, 14.573], [4.628, 9.879, 17.271], [9.864, 9.065, 15.669]]}, "structure_after_r2SCAN": {"cell_angstrom": [10.5, 10.5, 28.0], "elements": "O O Si O O O O Si Si O O Si O O O Si O O Si Si Si O O Si O O O Si O O Si Si O O O O O Si Si O O O Si Si O O Si O O Si O O O O O O O O O Si O Si Si O O O O Si Si O O Si O Hf O Hf O Hf Hf O O Hf Hf O O O O Hf O O O O O O O Hf O Hf O Hf O Hf O O Hf O O Hf O O O Hf O Hf O O O O O Hf O O O Hf O O O O Hf Hf O Hf Hf Hf O O O Hf O O O O O Hf O Al Li Al O Al O Al O O O O Al Li O Al O O", "tags": "011101000101001110010010000011001100010010101110111010100001101011110111112211121121222211222112111112122111222222221111121112121221121222211222111111111111111111", "positions_angstrom": [[2.293, 9.936, 7.12], [7.724, 0.658, 10.174], [5.889, 7.678, 11.717], [2.997, 5.203, 10.832], [10.026, 10.475, 7.325], [10.006, 7.359, 18.348], [7.614, 9.796, 6.016], [3.198, 8.731, 6.526], [0.568, 2.601, 8.593], [4.745, 2.157, 12.357], [9.346, 1.275, 5.228], [3.933, 1.536, 11.076], [1.461, 1.271, 8.601], [9.196, 4.045, 5.36], [6.37, 4.154, 11.602], [7.25, 6.891, 9.201], [7.115, 6.605, 12.243], [6.15, 9.936, 8.172], [1.002, 10.329, 8.019], [7.587, 5.182, 11.475], [3.392, 6.002, 7.402], [3.493, 7.612, 7.678], [9.206, 3.461, 14.415], [0.441, 7.893, 5.725], [5.853, 1.203, 6.21], [0.282, 7.858, 7.367], [1.754, 5.787, 7.468], [6.083, 5.442, 6.667], [8.538, 7.909, 9.017], [4.958, 0.458, 10.383], [0.398, 6.431, 8.177], [9.341, 2.633, 6.149], [7.855, 5.569, 9.958], [3.723, 2.773, 10.059], [2.081, 8.043, 5.453], [0.166, 2.857, 7.051], [4.703, 9.292, 6.044], [2.998, 4.128, 9.625], [6.062, 10.117, 6.555], [10.09, 9.16, 5.144], [4.301, 4.696, 13.102], [6.029, 2.026, 8.671], [3.408, 5.815, 12.267], [9.2, 10.286, 5.92], [0.464, 9.406, 9.354], [1.452, 3.799, 9.227], [1.055, 1.197, 12.33], [9.614, 5.577, 7.582], [10.245, 0.7, 11.425], [5.413, 3.553, 12.781], [9.718, 2.364, 9.464], [6.267, 6.156, 8.11], [4.451, 7.047, 12.053], [4.55, 5.86, 6.2], [2.495, 0.965, 11.541], [10.116, 6.56, 5.213], [7.469, 5.895, 5.894], [5.995, 3.833, 6.671], [8.076, 2.392, 7.128], [6.257, 0.585, 9.391], [6.084, 9.096, 12.403], [9.087, 5.544, 6.005], [9.036, 1.548, 10.704], [3.85, 4.76, 8.371], [8.231, 8.285, 13.78], [9.585, 8.12, 11.449], [6.174, 7.684, 10.131], [9.967, 8.204, 9.895], [6.465, 2.39, 7.153], [9.06, 5.197, 12.255], [0.347, 6.792, 9.71], [9.041, 7.869, 15.165], [6.447, 4.814, 18.962], [8.266, 0.947, 18.652], [4.724, 0.769, 20.616], [8.216, 2.031, 22.195], [2.869, 7.343, 18.696], [1.054, 6.155, 18.46], [3.089, 3.54, 17.187], [6.462, 3.182, 22.624], [4.718, 2.377, 16.935], [6.377, 8.884, 17.234], [9.962, 4.616, 21.093], [1.309, 2.594, 16.904], [4.723, 6.018, 20.611], [9.969, 0.74, 22.569], [1.212, 0.774, 20.612], [4.718, 7.278, 22.192], [9.868, 1.22, 15.756], [0.422, 5.116, 16.611], [9.972, 8.431, 22.622], [8.219, 8.747, 20.809], [4.721, 8.745, 20.804], [6.625, 7.292, 18.534], [7.886, 0.77, 13.871], [4.717, 2.031, 22.195], [6.54, 2.096, 18.711], [4.77, 6.25, 18.441], [8.132, 7.372, 16.391], [6.438, 3.541, 17.336], [1.843, 7.484, 16.244], [1.214, 2.031, 22.194], [6.771, 9.676, 15.359], [1.213, 3.498, 20.803], [1.215, 7.282, 22.189], [2.892, 10.091, 18.958], [1.574, 10.292, 16.747], [9.876, 3.252, 16.532], [6.472, 0.74, 22.567], [4.716, 3.492, 20.8], [2.965, 5.989, 22.554], [9.969, 9.868, 21.096], [8.212, 6.024, 20.612], [2.964, 4.612, 21.09], [8.213, 3.497, 20.805], [1.207, 6.022, 20.609], [6.375, 10.058, 18.974], [2.926, 4.833, 18.746], [8.19, 10.058, 17.266], [1.422, 6.028, 15.078], [9.728, 2.24, 18.292], [2.966, 8.429, 22.62], [2.955, 2.084, 18.739], [4.69, 0.981, 18.506], [10.0, 4.914, 19.031], [6.467, 5.989, 22.568], [7.609, 2.098, 16.162], [6.466, 8.43, 22.626], [3.033, 8.811, 17.334], [6.472, 9.864, 21.098], [8.224, 0.773, 20.614], [1.201, 1.049, 18.421], [8.358, 6.118, 18.375], [6.465, 4.616, 21.095], [8.228, 4.534, 17.036], [9.964, 3.182, 22.622], [2.966, 0.739, 22.563], [8.218, 7.278, 22.196], [2.965, 3.18, 22.62], [4.712, 7.628, 16.912], [10.074, 10.293, 19.008], [1.218, 8.748, 20.798], [9.962, 5.99, 22.564], [2.969, 9.864, 21.095], [4.951, 4.901, 16.914], [0.572, 10.548, 15.295], [9.814, 9.044, 17.632], [9.758, 3.551, 12.748], [8.573, 2.674, 11.787], [7.089, 9.68, 13.658], [2.761, 4.644, 15.487], [9.046, 7.066, 12.711], [1.147, 0.357, 13.701], [2.166, 6.224, 13.176], [9.959, 6.745, 14.325], [0.808, 2.808, 12.546], [8.256, 0.348, 15.686], [4.517, 5.049, 15.062], [6.285, 3.405, 14.121], [7.726, 2.468, 14.388], [4.656, 10.092, 17.058], [9.883, 9.204, 15.492]]}, "run_times": ["melt and quench of 2 cells with the learned potential PET-MAD, 64 runs (162 atoms): 2,732 to 5,122 s each on 4 vCPUs (AMD EPYC, Intel Xeon).", "r²SCAN relaxation, 128 runs (162 atoms): 128 to 1,038 s each on 16 vCPUs (AMD EPYC, Intel Xeon).", "HSE06 single point, 4 runs (162 atoms): 562 to 957 s each on 16 vCPUs (AMD EPYC, Intel Xeon)."]}